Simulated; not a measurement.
{"formula": "Ba2Ga3Sn", "space_group": "Fmmm", "property": "Mössbauer parameters", "of": {"nucleus": "119Sn"}, "method": {"name": "r²SCAN", "program": "dft", "known_error": "In our tests its isomer shifts missed 27 measured ones by 0.12 mm/s on average, and its splittings were typically a quarter off, and too large for tin(II)."}, "notes": ["The parameters are for atoms at rest. Velocities are for the γ ray of 23.87 keV. The splitting has the sign of eQVzz, for the excited level's tabulated quadrupole moment Q of −132 mb (Stone, IAEA, INDC(NDS)-0833, 2021).", "The isomer shift is against CaSnO₃ or SnO₂, from the density at the nucleus by a straight line that is fitted to the measured shifts of 27 sites. How well it ranks similar crystals hasn't been tested.", "Spin–orbit coupling is left out, which can move the gradients at and beside Sn. In our tests it moved some heavy elements' by next to nothing, and Bi's in Bi₂Se₃ by over half."], "values": {"sites": {"Sn": {"isomer_shift_mm_per_s": 1.87, "quadrupole_splitting_mm_per_s": 0.92, "Vzz_1e21_V_per_m2": -11.0, "asymmetry": 0.15, "Vzz_axis": "along b"}}}, "structure": {"cell": {"a": 9.021, "b": 10.358, "c": 15.627}, "sites": [["Ba", "8f", 0.25, 0.25, 0.25], ["Ba", "8h", 0, 0.241, 0], ["Ga", "8i", 0, 0, 0.3414], ["Ga", "16n", 0.2388, 0, 0.4204], ["Sn", "8i", 0, 0, 0.168]], "relaxed_in": "r²SCAN", "starting_structure": "a calculated one from the Alexandria database"}, "ground_state": {"method": "r²SCAN", "program": "dft", "energy_above_hull_meV_per_atom": 0, "magnetic_order": "none"}, "notes_on_the_results": {"notes": ["By Löwdin's projections, Sn's valence shell holds 1.23 s and 2.85 p electrons, of which the p orbital along the axis of Vzz holds 1.10 electrons, and the two across it 0.87 each on average. These counts move charge from anions to cations, so they compare only between sites with like neighbours, and to about 0.03 electron. In our tests such counts followed large changes of a gradient, but not always those of about 10%. In a few test crystals an s electron was worth about +3.6 mm/s of shift, and a p electron −0.4."]}, "run_times": {"this_property": ["r²SCAN single point with electric field gradients, 2 runs (12 atoms): 13 s (245 k-points) and 20 s (480 k-points) on 16 vCPUs (AMD EPYC).", "r²SCAN single point (12 atoms, 245 k-points): 14 s on 16 vCPUs (AMD EPYC).", "Together these used 13 vCPU-minutes."]}}